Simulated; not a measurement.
{"formula": "Ca4PdPt3", "space_group": "P4/mmm", "property": "relaxed structure and formation energy", "method": {"name": "r²SCAN", "program": "our DFT code", "known_error": "On alloys and other crystals with few anions or none in our tests, it missed measured formation enthalpies by 0.05 eV per atom and volumes by 1.5% on average. Its competing phases and elements may have used any of our builds. Put on one zero, their energies agreed within 0.13 meV per atom in nine of ten, but about one magnetic run in fifty ended in another state."}, "notes": ["A learned potential took the relaxation's first steps, and DFT finished it. No distortion of lower symmetry was looked for, except any that an order of spins or orbitals brings, so the crystal may be unstable against one.", "The values with spin–orbit coupling rest on a further run, with no atom moved. All the others leave it out. In our tests on six compounds, our DFT code and VASP differed by 0.01 eV per atom on average in the coupling's effect on the formation energy.", "The hull is built from a list of measured and predicted phases of these elements, in the same method. Most of those were relaxed by a learned potential and then loosely by DFT, which in a few left the potential's cell as it was.", "In our tests the cohesive energies of 22 transition metals missed by 0.4 eV per atom on average, and a compound carries its elements' errors in proportion.", "The states at the Fermi level are averaged over about 0.1 eV.", "A label such as Pt1 counts that element's sites, in the structure's order.", "The formation energy is relative to fcc Ca, fcc Pd (ferromagnetic in r²SCAN, unlike the real metal; the moments lower that metal by about 10 meV per Pd atom) and fcc Pt.", "Our list of phases has no other structure of this formula, so none was compared."], "values": {"formation_energy_eV_per_atom": -0.871, "energy_above_hull_meV_per_atom": 34, "cohesive_energy_eV_per_atom": 4.56, "band_gap_eV": 0.0, "states_at_fermi_level_per_eV_per_atom": 0.2, "unenhanced_sommerfeld_coefficient_mJ_per_K2_per_mol_of_atoms": 0.48, "density_g_per_cm3": 8.45, "volume_Å3_per_atom": 20.93, "magnetic_order": "none", "formation_energy_with_spin_orbit_eV_per_atom": -0.819, "band_gap_with_spin_orbit_eV": 0.0, "states_at_fermi_level_with_spin_orbit_per_eV_per_atom": 0.23, "dimensions_of_bonding": 3, "is_polar": false, "nearest_neighbours_Å": {"Ca–Pt": 2.99, "Ca–Pd": 3.02}, "neighbours": {"Ca": "6 Pt (4 at 2.99 and 2 at 3.02 Å), 2 Pd at 3.02 Å and 6 Ca (1 at 3.42, 4 at 3.47 and 1 at 3.52 Å)", "Pd": "8 Ca at 3.02 Å and 6 Pt at 3.47 Å", "Pt1": "8 Ca at 2.99 Å, 2 Pd at 3.47 Å and 4 Pt at 3.47 Å", "Pt2": "8 Ca at 3.02 Å, 2 Pt at 3.47 Å and 4 Pd at 3.47 Å", "Pt3": "8 Ca at 2.99 Å and 6 Pt at 3.47 Å"}, "lowest_mixture_of_other_formulas": [{"formula": "Ca5Pt4", "space_group": "Pnma", "share_of_atoms": 0.562, "formation_energy_eV_per_atom": -0.939, "structure_is_by_analogy": true}, {"formula": "CaPt", "space_group": "P6_3/mmc", "share_of_atoms": 0.25, "formation_energy_eV_per_atom": -0.971, "structure_is_by_analogy": true}, {"formula": "CaPd2", "space_group": "Fd-3m", "share_of_atoms": 0.188, "formation_energy_eV_per_atom": -0.716, "structure_is_from": "the Materials Project"}], "energy_above_that_mixture_meV_per_atom": 34}, "structure": {"cell": {"a": 4.912, "c": 6.939}, "sites": [["Ca", "4i", 0, 0.5, 0.2533], ["Pd", "1a", 0, 0, 0], ["Pt", "1b", 0, 0, 0.5], ["Pt", "1c", 0.5, 0.5, 0], ["Pt", "1d", 0.5, 0.5, 0.5]], "relaxed_in": "r²SCAN", "before_relaxation": {"source": "a calculated one from the Alexandria database", "space_group": "P4/mmm", "cell": {"a": 4.923, "c": 7.073}, "sites": [["Ca", "4i", 0, 0.5, 0.2536], ["Pd", "1a", 0, 0, 0], ["Pt", "1b", 0, 0, 0.5], ["Pt", "1c", 0.5, 0.5, 0], ["Pt", "1d", 0.5, 0.5, 0.5]]}}, "notes_on_the_results": {"notes": ["The relaxed crystal is itself among the listed phases, one from Alexandria.", "No lower state came from starting with parallel spins.", "Its electrons could fill whole bands, but these overlap the next by at least 0.79 eV."]}, "run_times": {"relaxation_and_ground_state": ["The learned potential PET-MAD, first guess at the structure, which DFT may not use (8 atoms): 10 s on 4 vCPUs (Intel Xeon).", "Our DFT code, r²SCAN single point, 5 runs (8 atoms): from 9 s (245 k-points, light settings) to 14 s (490 k-points) on 4 vCPUs (AMD EPYC), summing to 59 s.", "Our DFT code, r²SCAN relaxation (8 atoms, 216 k-points, 4 steps): 13 s on 4 vCPUs (AMD EPYC).", "Our DFT code, r²SCAN relaxation (8 atoms, 490 k-points, 4 steps): 13 s on 16 vCPUs (AMD EPYC).", "Our DFT code, r²SCAN single point with band energies (8 atoms, 256 k-points, bands at 144 k-points): 16 s on 4 vCPUs (AMD EPYC).", "Our DFT code, r²SCAN single point with density of states (8 atoms, 108 k-points, 864-point k-mesh for the density of states): 15 s on 4 vCPUs (AMD EPYC).", "Our DFT code, r²SCAN+SOC single point with density of states (8 atoms, 108 k-points, 864-point k-mesh for the density of states): 20 s on 16 vCPUs (AMD EPYC).", "Together these used 16 vCPU-minutes."]}}